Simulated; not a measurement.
{"material": "amorphous Ba₂La₂O₅ on 4H-SiC", "family": "amorphous insulators on GaN and silicon carbide", "design": {"channel": "4H-SiC", "host": "Ba", "guest": "La", "share": 0.5, "nitrogen": 0}, "what": "one periodic stack of amorphous Ba₂La₂O₅ and 4H-SiC(0001), with two interfaces", "formula": "Ba18La18C120H24O57Si120", "method": "Quenched from the melt with the learned potential PET-MAD, and partly relaxed in r²SCAN with the channel's inner planes held. The barriers use this stack's line-up, HSE06 edges for the channel, and dielectric-dependent PBE0 edges for the vibrating glass. The channel is two mirrored halves, whose backs are capped with hydrogen and face each other across a gap.", "check_against_measurements": {"summary": "Barriers for holes were compared with 18 photoemission values from three groups, mostly of simple oxides on GaN. A change of insulator within one group's values was 0.63 eV off, against 1.03 eV for predicting no change, but among the metal oxides alone it was hardly better than predicting no change. Barriers for electrons failed the same check (1.6 eV off, no better than no change), and oxynitrides, the interface's own dipole and the other properties are unchecked.", "properties": {"barrier for holes": {"bar": "missed, with an error in a change of 0.63 eV, where 0.5 was allowed and predicting no change gives 1.03", "least_change_taken_as_resolved": "0.65 eV"}}, "failed": {"barrier for electrons": "an error in a change of 1.63 eV, against a bar of 0.50 and 1.60 for predicting no change"}}, "known_limit": "Against 12 measured cases on GaN and SiC, ten of this method's conduction edges were within about 0.8 eV, as often high as low. MgO's was about 3 eV too low, and that of an oxide of Al and Ti 1.5 eV too high. So a change in the barrier for electrons between insulators was no better than predicting none.", "caveats": ["By our own rule, a cell is partly crystallised if its cations' strongest Bragg peak is over half a perfect crystal's. Glassy ones have 0.15 to 0.4 of it, and some lie between.", "The hybrid's gaps of these glasses can miss those of real films by about 2 eV either way. Silica's is 9.9 eV against a measured 8.9 (Afanas'ev and Stesmans, 2000), and MgO's barriers on GaN are 2.3 eV for holes and 0.1 for electrons, against a measured 1.2 and 2.8 (Supardan and colleagues, 2019)."], "quench_ps": 13.8, "partly_crystallised": false, "strongest_bragg_peak_of_the_cations": 0.255, "barriers_ev": {"electrons": -0.063, "holes": 1.171}, "r2scan_gap_at_one_k_point_ev": 0.847, "largest_force_left_ev_angstrom": 0.122, "structure_from_learned_potential": {"lattice_angstrom": [[9.228, 5.328, 0.0], [-9.228, 5.328, 0.0], [0.0, 0.0, 49.16]], "sites_fractional": [["Si", 0.9971, 0.4983, 0.5599], ["Si", 0.1723, 0.8323, 0.5596], ["Si", 0.0093, 0.9967, 0.5577], ["Si", 0.1663, 0.3295, 0.559], ["Si", 0.3313, 0.6641, 0.5591], ["Si", 0.3329, 0.1644, 0.5499], ["Si", 0.4944, 0.4981, 0.5574], ["Si", 0.6664, 0.8344, 0.5601], ["Si", 0.504, 0.0102, 0.5584], ["Si", 0.6637, 0.3361, 0.5571], ["Si", 0.8333, 0.6664, 0.5593], ["Si", 0.8337, 0.1694, 0.5582], ["C", 0.1655, 0.664, 0.5458], ["C", 0.3342, 0.9976, 0.5438], ["C", 0.166, 0.1665, 0.5434], ["C", 0.3299, 0.4979, 0.5449], ["C", 0.5004, 0.8365, 0.5466], ["C", 0.4988, 0.3351, 0.5432], ["C", 0.6649, 0.6666, 0.546], ["C", 0.8368, 0.9998, 0.5467], ["C", 0.669, 0.1709, 0.5444], ["C", 0.8327, 0.5007, 0.5453], ["C", 0.0026, 0.8293, 0.5453], ["C", 0.0015, 0.3336, 0.5458], ["Si", 0.1659, 0.6658, 0.5072], ["Si", 0.3332, 0.9986, 0.5056], ["Si", 0.1659, 0.1668, 0.5053], ["Si", 0.3322, 0.4999, 0.5066], ["Si", 0.5002, 0.8339, 0.5073], ["Si", 0.5003, 0.3342, 0.5052], ["Si", 0.6664, 0.6672, 0.507], ["Si", 0.8336, 0.9995, 0.5072], ["Si", 0.6675, 0.1674, 0.5063], ["Si", 0.8339, 0.5005, 0.5068], ["Si", 0.0002, 0.8318, 0.5068], ["Si", 0.0005, 0.334, 0.507], ["C", 0.1667, 0.5, 0.4935], ["C", 0.3333, 0.8333, 0.4935], ["C", 0.1667, 1.0, 0.4935], ["C", 0.3333, 0.3333, 0.4935], ["C", 0.5, 0.6667, 0.4935], ["C", 0.5, 0.1667, 0.4935], ["C", 0.6667, 0.5, 0.4935], ["C", 0.8333, 0.8333, 0.4935], ["C", 0.6667, 1.0, 0.4935], ["C", 0.8333, 0.3333, 0.4935], ["C", 0.0, 0.6667, 0.4935], ["C", 0.0, 0.1667, 0.4935], ["Si", 0.1667, 0.5, 0.455], ["Si", 0.3333, 0.8333, 0.455], ["Si", 0.1667, 1.0, 0.455], ["Si", 0.3333, 0.3333, 0.455], ["Si", 0.5, 0.6667, 0.455], ["Si", 0.5, 0.1667, 0.455], ["Si", 0.6667, 0.5, 0.455], ["Si", 0.8333, 0.8333, 0.455], ["Si", 0.6667, 1.0, 0.455], ["Si", 0.8333, 0.3333, 0.455], ["Si", 0.0, 0.6667, 0.455], ["Si", 0.0, 0.1667, 0.455], ["C", 0.1667, 0.6667, 0.4422], ["C", 0.3333, 0.0, 0.4422], ["C", 0.1667, 0.1667, 0.4422], ["C", 0.3333, 0.5, 0.4422], ["C", 0.5, 0.8333, 0.4422], ["C", 0.5, 0.3333, 0.4422], ["C", 0.6667, 0.6667, 0.4422], ["C", 0.8333, 0.0, 0.4422], ["C", 0.6667, 0.1667, 0.4422], ["C", 0.8333, 0.5, 0.4422], ["C", 0.0, 0.8333, 0.4422], ["C", 0.0, 0.3333, 0.4422], ["Si", 0.1667, 0.6667, 0.4038], ["Si", 0.3333, 0.0, 0.4038], ["Si", 0.1667, 0.1667, 0.4038], ["Si", 0.3333, 0.5, 0.4038], ["Si", 0.5, 0.8333, 0.4038], ["Si", 0.5, 0.3333, 0.4038], ["Si", 0.6667, 0.6667, 0.4038], ["Si", 0.8333, 0.0, 0.4038], ["Si", 0.6667, 0.1667, 0.4038], ["Si", 0.8333, 0.5, 0.4038], ["Si", 0.0, 0.8333, 0.4038], ["Si", 0.0, 0.3333, 0.4038], ["C", 1.0, 0.5, 0.3911], ["C", 0.1667, 0.8333, 0.3911], ["C", 0.0, 0.0, 0.3911], ["C", 0.1667, 0.3333, 0.3911], ["C", 0.3333, 0.6667, 0.3911], ["C", 0.3333, 0.1667, 0.3911], ["C", 0.5, 0.5, 0.3911], ["C", 0.6667, 0.8333, 0.3911], ["C", 0.5, 1.0, 0.3911], ["C", 0.6667, 0.3333, 0.3911], ["C", 0.8333, 0.6667, 0.3911], ["C", 0.8333, 0.1667, 0.3911], ["Si", 1.0, 0.5, 0.3526], ["Si", 0.1667, 0.8333, 0.3526], ["Si", 0.0, 0.0, 0.3526], ["Si", 0.1667, 0.3333, 0.3526], ["Si", 0.3333, 0.6667, 0.3526], ["Si", 0.3333, 0.1667, 0.3526], ["Si", 0.5, 0.5, 0.3526], ["Si", 0.6667, 0.8333, 0.3526], ["Si", 0.5, 1.0, 0.3526], ["Si", 0.6667, 0.3333, 0.3526], ["Si", 0.8333, 0.6667, 0.3526], ["Si", 0.8333, 0.1667, 0.3526], ["C", 0.1667, 0.6667, 0.3397], ["C", 0.3333, 0.0, 0.3397], ["C", 0.1667, 0.1667, 0.3397], ["C", 0.3333, 0.5, 0.3397], ["C", 0.5, 0.8333, 0.3397], ["C", 0.5, 0.3333, 0.3397], ["C", 0.6667, 0.6667, 0.3397], ["C", 0.8333, 0.0, 0.3397], ["C", 0.6667, 0.1667, 0.3397], ["C", 0.8333, 0.5, 0.3397], ["C", 0.0, 0.8333, 0.3397], ["C", 0.0, 0.3333, 0.3397], ["H", 0.1667, 0.6667, 0.318], ["H", 0.3333, 0.0, 0.318], ["H", 0.1667, 0.1667, 0.318], ["H", 0.3333, 0.5, 0.318], ["H", 0.5, 0.8333, 0.318], ["H", 0.5, 0.3333, 0.318], ["H", 0.6667, 0.6667, 0.318], ["H", 0.8333, 0.0, 0.318], ["H", 0.6667, 0.1667, 0.318], ["H", 0.8333, 0.5, 0.318], ["H", 0.0, 0.8333, 0.318], ["H", 0.0, 0.3333, 0.318], ["Si", 0.9973, 0.5129, 0.999], ["Si", 0.1677, 0.8347, 0.0107], ["Si", 0.9999, 0.0007, 0.9978], ["Si", 0.1652, 0.3357, 0.9983], ["Si", 0.3329, 0.6672, 0.9992], ["Si", 0.3324, 0.1665, 0.9995], ["Si", 0.4954, 0.4992, 0.9977], ["Si", 0.6679, 0.8363, 0.9986], ["Si", 0.499, 0.9969, 0.9993], ["Si", 0.6632, 0.3364, 0.9984], ["Si", 0.8292, 0.6651, 0.0066], ["Si", 0.8316, 0.1741, 0.998], ["C", 0.1675, 0.6676, 0.014], ["C", 0.3345, 0.0019, 0.0138], ["C", 0.1644, 0.1664, 0.0119], ["C", 0.332, 0.5009, 0.0123], ["C", 0.5005, 0.8325, 0.0126], ["C", 0.4976, 0.3348, 0.0122], ["C", 0.6633, 0.6676, 0.0125], ["C", 0.8347, 0.0045, 0.0113], ["C", 0.6635, 0.1684, 0.0119], ["C", 0.8294, 0.4993, 0.014], ["C", 0.9983, 0.8339, 0.0133], ["C", 0.999, 0.3414, 0.011], ["Si", 0.1672, 0.6652, 0.0524], ["Si", 0.3351, 0.0016, 0.0524], ["Si", 0.166, 0.1674, 0.0505], ["Si", 0.3333, 0.4997, 0.0506], ["Si", 0.5009, 0.8334, 0.0508], ["Si", 0.4993, 0.3339, 0.0506], ["Si", 0.6649, 0.6662, 0.0515], ["Si", 0.8337, 0.0019, 0.0502], ["Si", 0.6664, 0.1668, 0.0504], ["Si", 0.832, 0.4983, 0.052], ["Si", 0.9992, 0.8342, 0.0528], ["Si", 0.9997, 0.3345, 0.0502], ["C", 0.1667, 0.5, 0.0639], ["C", 0.3333, 0.8333, 0.0639], ["C", 0.1667, 1.0, 0.0639], ["C", 0.3333, 0.3333, 0.0639], ["C", 0.5, 0.6667, 0.0639], ["C", 0.5, 0.1667, 0.0639], ["C", 0.6667, 0.5, 0.0639], ["C", 0.8333, 0.8333, 0.0639], ["C", 0.6667, 1.0, 0.0639], ["C", 0.8333, 0.3333, 0.0639], ["C", 0.0, 0.6667, 0.0639], ["C", 0.0, 0.1667, 0.0639], ["Si", 0.1667, 0.5, 0.1024], ["Si", 0.3333, 0.8333, 0.1024], ["Si", 0.1667, 1.0, 0.1024], ["Si", 0.3333, 0.3333, 0.1024], ["Si", 0.5, 0.6667, 0.1024], ["Si", 0.5, 0.1667, 0.1024], ["Si", 0.6667, 0.5, 0.1024], ["Si", 0.8333, 0.8333, 0.1024], ["Si", 0.6667, 1.0, 0.1024], ["Si", 0.8333, 0.3333, 0.1024], ["Si", 0.0, 0.6667, 0.1024], ["Si", 0.0, 0.1667, 0.1024], ["C", 0.1667, 0.6667, 0.1153], ["C", 0.3333, 0.0, 0.1153], ["C", 0.1667, 0.1667, 0.1153], ["C", 0.3333, 0.5, 0.1153], ["C", 0.5, 0.8333, 0.1153], ["C", 0.5, 0.3333, 0.1153], ["C", 0.6667, 0.6667, 0.1153], ["C", 0.8333, 0.0, 0.1153], ["C", 0.6667, 0.1667, 0.1153], ["C", 0.8333, 0.5, 0.1153], ["C", 0.0, 0.8333, 0.1153], ["C", 0.0, 0.3333, 0.1153], ["Si", 0.1667, 0.6667, 0.1537], ["Si", 0.3333, 0.0, 0.1537], ["Si", 0.1667, 0.1667, 0.1537], ["Si", 0.3333, 0.5, 0.1537], ["Si", 0.5, 0.8333, 0.1537], ["Si", 0.5, 0.3333, 0.1537], ["Si", 0.6667, 0.6667, 0.1537], ["Si", 0.8333, 0.0, 0.1537], ["Si", 0.6667, 0.1667, 0.1537], ["Si", 0.8333, 0.5, 0.1537], ["Si", 0.0, 0.8333, 0.1537], ["Si", 0.0, 0.3333, 0.1537], ["C", 1.0, 0.5, 0.1663], ["C", 0.1667, 0.8333, 0.1663], ["C", 0.0, 0.0, 0.1663], ["C", 0.1667, 0.3333, 0.1663], ["C", 0.3333, 0.6667, 0.1663], ["C", 0.3333, 0.1667, 0.1663], ["C", 0.5, 0.5, 0.1663], ["C", 0.6667, 0.8333, 0.1663], ["C", 0.5, 1.0, 0.1663], ["C", 0.6667, 0.3333, 0.1663], ["C", 0.8333, 0.6667, 0.1663], ["C", 0.8333, 0.1667, 0.1663], ["Si", 1.0, 0.5, 0.2049], ["Si", 0.1667, 0.8333, 0.2049], ["Si", 0.0, 0.0, 0.2049], ["Si", 0.1667, 0.3333, 0.2049], ["Si", 0.3333, 0.6667, 0.2049], ["Si", 0.3333, 0.1667, 0.2049], ["Si", 0.5, 0.5, 0.2049], ["Si", 0.6667, 0.8333, 0.2049], ["Si", 0.5, 1.0, 0.2049], ["Si", 0.6667, 0.3333, 0.2049], ["Si", 0.8333, 0.6667, 0.2049], ["Si", 0.8333, 0.1667, 0.2049], ["C", 0.1667, 0.6667, 0.2177], ["C", 0.3333, 0.0, 0.2177], ["C", 0.1667, 0.1667, 0.2177], ["C", 0.3333, 0.5, 0.2177], ["C", 0.5, 0.8333, 0.2177], ["C", 0.5, 0.3333, 0.2177], ["C", 0.6667, 0.6667, 0.2177], ["C", 0.8333, 0.0, 0.2177], ["C", 0.6667, 0.1667, 0.2177], ["C", 0.8333, 0.5, 0.2177], ["C", 0.0, 0.8333, 0.2177], ["C", 0.0, 0.3333, 0.2177], ["H", 0.1667, 0.6667, 0.2395], ["H", 0.3333, 0.0, 0.2395], ["H", 0.1667, 0.1667, 0.2395], ["H", 0.3333, 0.5, 0.2395], ["H", 0.5, 0.8333, 0.2395], ["H", 0.5, 0.3333, 0.2395], ["H", 0.6667, 0.6667, 0.2395], ["H", 0.8333, 0.0, 0.2395], ["H", 0.6667, 0.1667, 0.2395], ["H", 0.8333, 0.5, 0.2395], ["H", 0.0, 0.8333, 0.2395], ["H", 0.0, 0.3333, 0.2395], ["La", 0.7031, 0.9068, 0.6794], ["O", 0.5443, 0.7308, 0.7122], ["O", 0.7981, 0.8206, 0.9079], ["La", 0.842, 0.0186, 0.9344], ["La", 0.7685, 0.3127, 0.622], ["O", 0.2871, 0.582, 0.7795], ["O", 0.5001, 0.6991, 0.6523], ["Ba", 0.4345, 0.1014, 0.6735], ["O", 0.6077, 0.9368, 0.9103], ["La", 0.9054, 0.0424, 0.6179], ["O", 0.5323, 0.8952, 0.7762], ["O", 0.3149, 0.6677, 0.9667], ["O", 0.9006, 0.0146, 0.8565], ["O", 0.8971, 0.0444, 0.7116], ["Ba", 0.5057, 0.429, 0.856], ["O", 0.7722, 0.8123, 0.7739], ["La", 0.2427, 0.3373, 0.7897], ["O", 0.5685, 0.9586, 0.8451], ["O", 0.5337, 0.3694, 0.6434], ["O", 0.645, 0.0644, 0.6547], ["O", 0.3366, 0.2142, 0.7078], ["La", 0.0395, 0.5268, 0.7927], ["O", 0.2025, 0.8449, 0.5918], ["Ba", 0.2022, 0.4523, 0.8672], ["O", 0.6717, 0.8272, 0.9658], ["O", 0.167, 0.3336, 0.9656], ["O", 0.6752, 0.3584, 0.966], ["O", 0.9834, 0.4879, 0.593], ["La", 0.302, 0.2791, 0.9329], ["O", 0.6666, 0.8366, 0.5939], ["Ba", 0.8685, 0.3048, 0.6911], ["O", 0.5077, 0.0402, 0.5909], ["La", 0.476, 0.6942, 0.9307], ["La", 0.6799, 0.8273, 0.8667], ["La", 0.5292, 0.695, 0.7581], ["O", 0.1695, 0.3065, 0.592], ["La", 0.1204, 0.1739, 0.6843], ["O", 0.1268, 0.8828, 0.8542], ["O", 0.4683, 0.641, 0.8408], ["O", 0.3346, 0.1466, 0.9673], ["O", 0.2146, 0.1144, 0.6465], ["O", 0.4798, 0.9811, 0.967], ["Ba", 0.4844, 0.4752, 0.6877], ["O", 0.7709, 0.6698, 0.8451], ["O", 0.9731, 0.6949, 0.7786], ["O", 0.2575, 0.2877, 0.8329], ["Ba", 0.4566, 0.2076, 0.751], ["O", 0.828, 0.4516, 0.8195], ["La", 0.4473, 0.8571, 0.6209], ["O", 0.3075, 0.0712, 0.9093], ["O", 0.8272, 0.1814, 0.965], ["Ba", 0.0415, 0.9823, 0.8177], ["O", 0.0464, 0.004, 0.5899], ["O", 0.2788, 0.6629, 0.9068], ["O", 0.997, 0.5632, 0.9679], ["O", 0.9357, 0.4041, 0.8795], ["O", 0.4764, 0.4776, 0.5903], ["Ba", 0.353, 0.8926, 0.8787], ["O", 0.2882, 0.8301, 0.6563], ["La", 0.6396, 0.6298, 0.6223], ["Ba", 0.0484, 0.4373, 0.9302], ["O", 0.4443, 0.4809, 0.9031], ["Ba", 0.037, 0.764, 0.6309], ["La", 0.7477, 0.6037, 0.7987], ["O", 0.5135, 0.4636, 0.7743], ["Ba", 0.5831, 0.1589, 0.9315], ["Ba", 0.2073, 0.8439, 0.9458], ["La", 0.3527, 0.2336, 0.61], ["Ba", 0.7834, 0.6204, 0.9391], ["O", 0.829, 0.1741, 0.5914], ["O", 0.8243, 0.8366, 0.6497], ["O", 0.4976, 0.5069, 0.9649], ["La", 0.963, 0.6194, 0.8615], ["O", 0.9666, 0.2023, 0.6529], ["O", 0.9965, 0.9718, 0.9655], ["O", 0.3322, 0.6562, 0.5921], ["O", 0.8301, 0.6701, 0.5924], ["O", 0.6382, 0.3397, 0.5894], ["Ba", 0.775, 0.0915, 0.7576], ["La", 0.0543, 0.9669, 0.89], ["O", 0.6581, 0.1947, 0.7249], ["O", 0.9209, 0.4807, 0.6528], ["Ba", 0.9994, 0.898, 0.7455], ["O", 0.9858, 0.2822, 0.793], ["La", 0.4068, 0.7814, 0.8152], ["O", 0.1834, 0.109, 0.7727], ["O", 0.2204, 0.4224, 0.6859], ["Ba", 0.2946, 0.6779, 0.6927], ["O", 0.0756, 0.186, 0.912], ["Ba", 0.8162, 0.2054, 0.8407], ["O", 0.0143, 0.734, 0.9072], ["O", 0.1609, 0.629, 0.8341], ["Ba", 0.1567, 0.469, 0.6284]]}, "structure_after_r2scan": {"lattice_angstrom": [[9.228, 5.328, 0.0], [-9.228, 5.328, 0.0], [0.0, 0.0, 49.16]], "sites_fractional": [["Si", 0.9987, 0.4975, 0.5596], ["Si", 0.1698, 0.8312, 0.5588], ["Si", 0.0072, 0.9948, 0.5575], ["Si", 0.1674, 0.33, 0.5589], ["Si", 0.3317, 0.6646, 0.5589], ["Si", 0.3318, 0.1639, 0.5467], ["Si", 0.4945, 0.4985, 0.5576], ["Si", 0.6672, 0.8338, 0.5596], ["Si", 0.5031, 0.0099, 0.5584], ["Si", 0.6656, 0.3347, 0.5566], ["Si", 0.835, 0.6655, 0.559], ["Si", 0.8339, 0.1687, 0.5578], ["C", 0.1659, 0.6639, 0.5456], ["C", 0.3338, 0.9982, 0.5437], ["C", 0.1657, 0.1654, 0.5435], ["C", 0.3308, 0.4984, 0.5449], ["C", 0.5007, 0.8367, 0.5466], ["C", 0.4985, 0.3339, 0.5435], ["C", 0.6656, 0.6656, 0.5461], ["C", 0.8365, 0.9995, 0.5463], ["C", 0.6687, 0.1695, 0.5442], ["C", 0.8338, 0.4999, 0.5451], ["C", 0.0018, 0.829, 0.5448], ["C", 0.0021, 0.3328, 0.5455], ["Si", 0.1655, 0.6653, 0.5072], ["Si", 0.3332, 0.9981, 0.5051], ["Si", 0.1651, 0.1667, 0.505], ["Si", 0.3323, 0.5002, 0.5067], ["Si", 0.5005, 0.8341, 0.5074], ["Si", 0.5007, 0.3346, 0.5049], ["Si", 0.6664, 0.6671, 0.5072], ["Si", 0.8335, 0.9992, 0.5072], ["Si", 0.6677, 0.1671, 0.5063], ["Si", 0.8344, 0.5003, 0.5068], ["Si", 0.9996, 0.8313, 0.5067], ["Si", 0.0008, 0.3341, 0.507], ["C", 0.1667, 0.5, 0.4935], ["C", 0.3333, 0.8333, 0.4935], ["C", 0.1667, 1.0, 0.4935], ["C", 0.3333, 0.3333, 0.4935], ["C", 0.5, 0.6667, 0.4935], ["C", 0.5, 0.1667, 0.4935], ["C", 0.6667, 0.5, 0.4935], ["C", 0.8333, 0.8333, 0.4935], ["C", 0.6667, 1.0, 0.4935], ["C", 0.8333, 0.3333, 0.4935], ["C", 0.0, 0.6667, 0.4935], ["C", 0.0, 0.1667, 0.4935], ["Si", 0.1667, 0.5, 0.455], ["Si", 0.3333, 0.8333, 0.455], ["Si", 0.1667, 1.0, 0.455], ["Si", 0.3333, 0.3333, 0.455], ["Si", 0.5, 0.6667, 0.455], ["Si", 0.5, 0.1667, 0.455], ["Si", 0.6667, 0.5, 0.455], ["Si", 0.8333, 0.8333, 0.455], ["Si", 0.6667, 1.0, 0.455], ["Si", 0.8333, 0.3333, 0.455], ["Si", 0.0, 0.6667, 0.455], ["Si", 0.0, 0.1667, 0.455], ["C", 0.1667, 0.6667, 0.4422], ["C", 0.3333, 0.0, 0.4422], ["C", 0.1667, 0.1667, 0.4422], ["C", 0.3333, 0.5, 0.4422], ["C", 0.5, 0.8333, 0.4422], ["C", 0.5, 0.3333, 0.4422], ["C", 0.6667, 0.6667, 0.4422], ["C", 0.8333, 0.0, 0.4422], ["C", 0.6667, 0.1667, 0.4422], ["C", 0.8333, 0.5, 0.4422], ["C", 0.0, 0.8333, 0.4422], ["C", 0.0, 0.3333, 0.4422], ["Si", 0.1667, 0.6667, 0.4038], ["Si", 0.3333, 0.0, 0.4038], ["Si", 0.1667, 0.1667, 0.4038], ["Si", 0.3333, 0.5, 0.4038], ["Si", 0.5, 0.8333, 0.4038], ["Si", 0.5, 0.3333, 0.4038], ["Si", 0.6667, 0.6667, 0.4038], ["Si", 0.8333, 0.0, 0.4038], ["Si", 0.6667, 0.1667, 0.4038], ["Si", 0.8333, 0.5, 0.4038], ["Si", 0.0, 0.8333, 0.4038], ["Si", 0.0, 0.3333, 0.4038], ["C", 1.0, 0.5, 0.3911], ["C", 0.1667, 0.8333, 0.3911], ["C", 0.0, 0.0, 0.3911], ["C", 0.1667, 0.3333, 0.3911], ["C", 0.3333, 0.6667, 0.3911], ["C", 0.3333, 0.1667, 0.3911], ["C", 0.5, 0.5, 0.3911], ["C", 0.6667, 0.8333, 0.3911], ["C", 0.5, 1.0, 0.3911], ["C", 0.6667, 0.3333, 0.3911], ["C", 0.8333, 0.6667, 0.3911], ["C", 0.8333, 0.1667, 0.3911], ["Si", 1.0, 0.5, 0.3526], ["Si", 0.1667, 0.8333, 0.3526], ["Si", 0.0, 0.0, 0.3526], ["Si", 0.1667, 0.3333, 0.3526], ["Si", 0.3333, 0.6667, 0.3526], ["Si", 0.3333, 0.1667, 0.3526], ["Si", 0.5, 0.5, 0.3526], ["Si", 0.6667, 0.8333, 0.3526], ["Si", 0.5, 1.0, 0.3526], ["Si", 0.6667, 0.3333, 0.3526], ["Si", 0.8333, 0.6667, 0.3526], ["Si", 0.8333, 0.1667, 0.3526], ["C", 0.1667, 0.6667, 0.3397], ["C", 0.3333, 0.0, 0.3397], ["C", 0.1667, 0.1667, 0.3397], ["C", 0.3333, 0.5, 0.3397], ["C", 0.5, 0.8333, 0.3397], ["C", 0.5, 0.3333, 0.3397], ["C", 0.6667, 0.6667, 0.3397], ["C", 0.8333, 0.0, 0.3397], ["C", 0.6667, 0.1667, 0.3397], ["C", 0.8333, 0.5, 0.3397], ["C", 0.0, 0.8333, 0.3397], ["C", 0.0, 0.3333, 0.3397], ["H", 0.1667, 0.6667, 0.318], ["H", 0.3333, 0.0, 0.318], ["H", 0.1667, 0.1667, 0.318], ["H", 0.3333, 0.5, 0.318], ["H", 0.5, 0.8333, 0.318], ["H", 0.5, 0.3333, 0.318], ["H", 0.6667, 0.6667, 0.318], ["H", 0.8333, 0.0, 0.318], ["H", 0.6667, 0.1667, 0.318], ["H", 0.8333, 0.5, 0.318], ["H", 0.0, 0.8333, 0.318], ["H", 0.0, 0.3333, 0.318], ["Si", 0.9975, 0.5104, 0.9985], ["Si", 0.1685, 0.8328, 0.0106], ["Si", 0.0015, 0.0007, 0.9983], ["Si", 0.167, 0.3345, 0.9974], ["Si", 0.3336, 0.6663, 0.9985], ["Si", 0.3323, 0.1663, 0.9997], ["Si", 0.4965, 0.4976, 0.9977], ["Si", 0.6698, 0.837, 0.9985], ["Si", 0.4988, 0.9954, 0.9989], ["Si", 0.6621, 0.3327, 0.998], ["Si", 0.8303, 0.6635, 0.0082], ["Si", 0.8324, 0.1715, 0.9973], ["C", 0.1676, 0.666, 0.0137], ["C", 0.3343, 0.0008, 0.0138], ["C", 0.1653, 0.1664, 0.0121], ["C", 0.3328, 0.5001, 0.0119], ["C", 0.501, 0.8316, 0.0123], ["C", 0.4985, 0.3337, 0.0122], ["C", 0.6651, 0.667, 0.0122], ["C", 0.8359, 0.0038, 0.0114], ["C", 0.6642, 0.1664, 0.0115], ["C", 0.8292, 0.497, 0.0136], ["C", 0.9991, 0.8329, 0.0136], ["C", 1.0, 0.3396, 0.0104], ["Si", 0.1676, 0.6649, 0.0522], ["Si", 0.3352, 0.0012, 0.0522], ["Si", 0.1661, 0.1678, 0.0504], ["Si", 0.3333, 0.4994, 0.0502], ["Si", 0.5011, 0.8332, 0.0505], ["Si", 0.499, 0.3334, 0.0504], ["Si", 0.6648, 0.6659, 0.0515], ["Si", 0.8339, 0.0022, 0.0501], ["Si", 0.6663, 0.1662, 0.0501], ["Si", 0.8317, 0.4975, 0.052], ["Si", 0.9994, 0.8341, 0.0531], ["Si", 1.0, 0.3344, 0.0497], ["C", 0.1667, 0.5, 0.0639], ["C", 0.3333, 0.8333, 0.0639], ["C", 0.1667, 1.0, 0.0639], ["C", 0.3333, 0.3333, 0.0639], ["C", 0.5, 0.6667, 0.0639], ["C", 0.5, 0.1667, 0.0639], ["C", 0.6667, 0.5, 0.0639], ["C", 0.8333, 0.8333, 0.0639], ["C", 0.6667, 1.0, 0.0639], ["C", 0.8333, 0.3333, 0.0639], ["C", 0.0, 0.6667, 0.0639], ["C", 0.0, 0.1667, 0.0639], ["Si", 0.1667, 0.5, 0.1024], ["Si", 0.3333, 0.8333, 0.1024], ["Si", 0.1667, 1.0, 0.1024], ["Si", 0.3333, 0.3333, 0.1024], ["Si", 0.5, 0.6667, 0.1024], ["Si", 0.5, 0.1667, 0.1024], ["Si", 0.6667, 0.5, 0.1024], ["Si", 0.8333, 0.8333, 0.1024], ["Si", 0.6667, 1.0, 0.1024], ["Si", 0.8333, 0.3333, 0.1024], ["Si", 0.0, 0.6667, 0.1024], ["Si", 0.0, 0.1667, 0.1024], ["C", 0.1667, 0.6667, 0.1153], ["C", 0.3333, 0.0, 0.1153], ["C", 0.1667, 0.1667, 0.1153], ["C", 0.3333, 0.5, 0.1153], ["C", 0.5, 0.8333, 0.1153], ["C", 0.5, 0.3333, 0.1153], ["C", 0.6667, 0.6667, 0.1153], ["C", 0.8333, 0.0, 0.1153], ["C", 0.6667, 0.1667, 0.1153], ["C", 0.8333, 0.5, 0.1153], ["C", 0.0, 0.8333, 0.1153], ["C", 0.0, 0.3333, 0.1153], ["Si", 0.1667, 0.6667, 0.1537], ["Si", 0.3333, 0.0, 0.1537], ["Si", 0.1667, 0.1667, 0.1537], ["Si", 0.3333, 0.5, 0.1537], ["Si", 0.5, 0.8333, 0.1537], ["Si", 0.5, 0.3333, 0.1537], ["Si", 0.6667, 0.6667, 0.1537], ["Si", 0.8333, 0.0, 0.1537], ["Si", 0.6667, 0.1667, 0.1537], ["Si", 0.8333, 0.5, 0.1537], ["Si", 0.0, 0.8333, 0.1537], ["Si", 0.0, 0.3333, 0.1537], ["C", 1.0, 0.5, 0.1663], ["C", 0.1667, 0.8333, 0.1663], ["C", 0.0, 0.0, 0.1663], ["C", 0.1667, 0.3333, 0.1663], ["C", 0.3333, 0.6667, 0.1663], ["C", 0.3333, 0.1667, 0.1663], ["C", 0.5, 0.5, 0.1663], ["C", 0.6667, 0.8333, 0.1663], ["C", 0.5, 1.0, 0.1663], ["C", 0.6667, 0.3333, 0.1663], ["C", 0.8333, 0.6667, 0.1663], ["C", 0.8333, 0.1667, 0.1663], ["Si", 1.0, 0.5, 0.2049], ["Si", 0.1667, 0.8333, 0.2049], ["Si", 0.0, 0.0, 0.2049], ["Si", 0.1667, 0.3333, 0.2049], ["Si", 0.3333, 0.6667, 0.2049], ["Si", 0.3333, 0.1667, 0.2049], ["Si", 0.5, 0.5, 0.2049], ["Si", 0.6667, 0.8333, 0.2049], ["Si", 0.5, 1.0, 0.2049], ["Si", 0.6667, 0.3333, 0.2049], ["Si", 0.8333, 0.6667, 0.2049], ["Si", 0.8333, 0.1667, 0.2049], ["C", 0.1667, 0.6667, 0.2177], ["C", 0.3333, 0.0, 0.2177], ["C", 0.1667, 0.1667, 0.2177], ["C", 0.3333, 0.5, 0.2177], ["C", 0.5, 0.8333, 0.2177], ["C", 0.5, 0.3333, 0.2177], ["C", 0.6667, 0.6667, 0.2177], ["C", 0.8333, 0.0, 0.2177], ["C", 0.6667, 0.1667, 0.2177], ["C", 0.8333, 0.5, 0.2177], ["C", 0.0, 0.8333, 0.2177], ["C", 0.0, 0.3333, 0.2177], ["H", 0.1667, 0.6667, 0.2395], ["H", 0.3333, 0.0, 0.2395], ["H", 0.1667, 0.1667, 0.2395], ["H", 0.3333, 0.5, 0.2395], ["H", 0.5, 0.8333, 0.2395], ["H", 0.5, 0.3333, 0.2395], ["H", 0.6667, 0.6667, 0.2395], ["H", 0.8333, 0.0, 0.2395], ["H", 0.6667, 0.1667, 0.2395], ["H", 0.8333, 0.5, 0.2395], ["H", 0.0, 0.8333, 0.2395], ["H", 0.0, 0.3333, 0.2395], ["La", 0.7237, 0.9069, 0.6802], ["O", 0.5721, 0.7242, 0.7124], ["O", 0.8223, 0.8181, 0.9082], ["La", 0.8571, 0.0151, 0.9339], ["La", 0.7786, 0.3214, 0.6216], ["O", 0.3106, 0.558, 0.7789], ["O", 0.5101, 0.6916, 0.6523], ["Ba", 0.4658, 0.0997, 0.673], ["O", 0.6135, 0.9178, 0.9105], ["La", 0.9059, 0.0466, 0.6183], ["O", 0.5526, 0.8728, 0.7768], ["O", 0.3156, 0.6665, 0.9659], ["O", 0.9124, 0.9987, 0.8552], ["O", 0.9265, 0.027, 0.7112], ["Ba", 0.5309, 0.4127, 0.8546], ["O", 0.8, 0.7951, 0.7728], ["La", 0.2682, 0.3129, 0.7876], ["O", 0.5789, 0.9346, 0.8459], ["O", 0.5493, 0.3635, 0.6418], ["O", 0.6665, 0.0502, 0.6499], ["O", 0.3669, 0.2105, 0.7068], ["La", 0.0578, 0.4959, 0.7906], ["O", 0.2003, 0.8469, 0.5908], ["Ba", 0.2067, 0.4167, 0.8651], ["O", 0.6774, 0.8303, 0.9658], ["O", 0.1721, 0.3301, 0.9647], ["O", 0.6735, 0.3506, 0.9656], ["O", 0.9876, 0.4853, 0.5927], ["La", 0.3173, 0.277, 0.932], ["O", 0.6693, 0.8348, 0.5934], ["Ba", 0.9054, 0.3116, 0.6916], ["O", 0.5007, 0.0396, 0.5909], ["La", 0.4875, 0.6849, 0.9322], ["La", 0.6931, 0.808, 0.8665], ["La", 0.5493, 0.6758, 0.7579], ["O", 0.1714, 0.3046, 0.5916], ["La", 0.1453, 0.1681, 0.684], ["O", 0.1448, 0.8653, 0.8526], ["O", 0.483, 0.619, 0.8415], ["O", 0.3328, 0.145, 0.9675], ["O", 0.2401, 0.1076, 0.646], ["O", 0.4753, 0.9783, 0.9667], ["Ba", 0.5062, 0.4708, 0.6873], ["O", 0.792, 0.6525, 0.8433], ["O", 0.9749, 0.6403, 0.7701], ["O", 0.2784, 0.2622, 0.8313], ["Ba", 0.4813, 0.1865, 0.7494], ["O", 0.8482, 0.43, 0.8171], ["La", 0.467, 0.8577, 0.6207], ["O", 0.3175, 0.0557, 0.91], ["O", 0.8287, 0.1742, 0.9642], ["Ba", 0.0581, 0.973, 0.8169], ["O", 0.0402, 0.0003, 0.5898], ["O", 0.2977, 0.6138, 0.903], ["O", 0.9942, 0.5599, 0.9675], ["O", 0.9319, 0.3818, 0.8793], ["O", 0.479, 0.4763, 0.5906], ["Ba", 0.3597, 0.8611, 0.8802], ["O", 0.3068, 0.8279, 0.6563], ["La", 0.6508, 0.6301, 0.6217], ["Ba", 0.0607, 0.4445, 0.9294], ["O", 0.5079, 0.4644, 0.9046], ["Ba", 0.0555, 0.7806, 0.6311], ["La", 0.7711, 0.5808, 0.7958], ["O", 0.5375, 0.4439, 0.773], ["Ba", 0.595, 0.1502, 0.9309], ["Ba", 0.2006, 0.8576, 0.9484], ["La", 0.3724, 0.2286, 0.6095], ["Ba", 0.7766, 0.59, 0.9337], ["O", 0.8272, 0.1723, 0.591], ["O", 0.8355, 0.8366, 0.6489], ["O", 0.5025, 0.5065, 0.9649], ["La", 0.9787, 0.6005, 0.8592], ["O", 0.9916, 0.2032, 0.6541], ["O", 0.0024, 0.9692, 0.9662], ["O", 0.3344, 0.658, 0.5918], ["O", 0.8362, 0.6681, 0.5922], ["O", 0.6401, 0.3377, 0.5889], ["Ba", 0.7967, 0.0637, 0.7559], ["La", 0.0707, 0.9511, 0.8885], ["O", 0.6705, 0.1556, 0.7193], ["O", 0.9302, 0.4762, 0.6539], ["Ba", 0.0194, 0.8731, 0.7434], ["O", 0.0102, 0.256, 0.7901], ["La", 0.4196, 0.7562, 0.8157], ["O", 0.2123, 0.084, 0.7704], ["O", 0.24, 0.4165, 0.6876], ["Ba", 0.3245, 0.6777, 0.6921], ["O", 0.095, 0.1744, 0.91], ["Ba", 0.8217, 0.183, 0.8405], ["O", 0.0378, 0.7163, 0.9063], ["O", 0.1715, 0.5983, 0.8324], ["Ba", 0.17, 0.4716, 0.628]]}, "definitions": "The barrier for holes is the channel's valence edge less the insulator's, and that for electrons is the insulator's conduction edge less the channel's. By our own rule, the glass's valence edge passes over one filled level for every 20 anions, which in oxides usually puts it 0.2 to 0.7 eV under the highest, and with nitrogen can put it further. Its conduction edge passes over up to as many empty levels that are spread over fewer than ten atoms.", "run_times": ["r²SCAN and HSE06 on the channel's crystal (8 atoms): 8 s on 16 vCPUs (Intel Xeon).", "melt, quench and vibrations of the glass with PET-MAD, 6 runs (90 atoms): 2,168 to 2,321 s each on 4 vCPUs (AMD EPYC).", "r²SCAN relaxation of the glass in the DFT code, 6 runs (90 atoms): 273 to 904 s each on 16 vCPUs (AMD EPYC, Intel Xeon).", "levels of the glass in the DFT code, once with HSE06 and twice with dielectric-dependent PBE0, 6 runs (90 atoms): 292 to 607 s each on 16 vCPUs (AMD EPYC, Intel Xeon).", "melt and quench of the insulator on the channel with PET-MAD, 10 runs (261 atoms): 976 to 1,851 s each on 16 vCPUs (AMD EPYC).", "r²SCAN relaxation of the stack in the DFT code, 10 runs (357 atoms): 271 to 457 s each on 16 vCPUs (AMD EPYC, Intel Xeon)."]}